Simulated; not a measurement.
{"step": "SiOC(CF3)(CHC(CF3)(O))* → hfac* + Si*", "abbreviations": {"hfac": "hexafluoroacetylacetonate, C5HO2F6"}, "face": "Ir(100)", "about": "Part of a network of reactions for the thermal atomic layer deposition of Ir on itself. The slab was cut from the crystal at rev-vdW-DF2's lattice (a = 3.859 Å), and is 7.7 Å thick, with its lowest 60% of atoms held. In rev-vdW-DF2 its surface energy is 22% above that of the lowest face that was tried, (111). In rev-vdW-DF2's tests of this slab with Cl, CO and an adatom, a finer k-mesh than the energies' moved an energy of adsorption by up to 0.009 eV (0.5%), a wider cell (where the site was the same) by 0.02 eV (0.9%), and more held layers by 0.06 eV (3.3%), where the percentages are of those energies' mean size. This face is as it was cut. A real clean Ir(100) takes on a denser, nearly hexagonal top layer, which many adsorbates undo, and which wasn't calculated.", "method": "Plane-wave PAW DFT in our DFT code. rev-vdW-DF2 made the structures and vibrations, from starts that learned potentials proposed, and r²SCAN+rVV10, optB88-vdW and RPBE are single points on those structures. optB88-vdW is close kin to rev-vdW-DF2, so their agreement shows little, and RPBE has no dispersion, so it binds large fragments too weakly. A star marks what is adsorbed. Each fragment is alone in its cell on a clean face, where a film that grows is crowded and rough. Energies are electronic, with no zero-point energy unless they say so. The slab is Ir125, with its lowest 75 atoms held, in a cell of 1.86 nm² by 27.5 Å, with a dipole correction. Its k-mesh is 2×2 shifted for structures and 3×3 shifted for energies, which are extrapolated from a Gaussian smearing of 0.2 eV. Each energy had a search for lower electronic states. rev-vdW-DF2's also tested for a magnet, and the other methods have spin only where it found one. Wavenumbers are with the slab held still, so by the reduced mass the stretch of a bond to one of its atoms is too low, by up to about half where that atom is much the lighter. Reactants and products are each at their lowest found, and apart, from runs that aren't among those timed here. Atoms count as bonded within 1.22 times the sum of their covalent radii plus 0.1 Å, and hollows of different stacking aren't told apart.", "search": "The learned potential PET-MAD began 18 scans and 40 guesses with the bonds half made, and refined the lowest, which it also tried at 24 other places. Another learned potential climbed from 32 copies of the lowest tops. DFT tried 2 of the lowest paths, and a lower one may exist. Moves between sites and conformers are taken to be faster than the step. One calculator jumped between all these structures, which is the likely cause of any warning on its trajectory's energy.", "known_errors": ["Against 15 barriers of small molecules on Ru, Rh, Ir and NiAl, derived from measurements (three are those of functionals that match molecular beams, one of them RPBE), the mean absolute error was 0.41 eV (46% of the mean size) in rev-vdW-DF2, 0.50 (55%) in r²SCAN+rVV10, 0.35 (39%) in optB88-vdW and 0.16 (18%) in RPBE. On average rev-vdW-DF2 put the 7 from the gas 0.56 eV (77%) too low, the 5 splittings on the surface 0.29 eV (31%) too low and the 3 recombinations 0.28 eV (22%) too high. In rev-vdW-DF2, 29 differences between them of over 0.2 eV (0.87 on average) were 58% off, and 86% had the right sign. So rev-vdW-DF2 missed our pass mark (0.2 eV and 25%, with differences under 50% off and 85% right in sign). RPBE met it. Trends between faces are barely tested. No measured case had a halogen, a precursor or a large ligand, or was on Mo or a silicide.", "A random 162 steps were searched again on PET-MAD alone, about three times as hard and from another seed. In rev-vdW-DF2 its top was over 0.1 eV lower (about 14% of a typical barrier) in 24, and that much higher in 11. Only 10 of the lower ones were converged saddles that lead to the products, and those were at most 0.5 eV lower.", "As a test of the program alone, VASP made r²SCAN+rVV10 single points on the same structures for 1099 steps of smaller fragments without spin. Its barriers differed from our DFT code's by a mean 0.004 eV (0.6% of their mean size), and by at most 0.03."], "outcome": "The top is a saddle that was converged on DFT's forces, with a negative curvature along its mode. DFT relaxations from its two sides gave the structures before and after it. Those could stop at 0.05 eV/Å, so either may be a shelf and no true minimum.", "top_above_the_reactants_eV": {"rev-vdW-DF2": 0.43, "r²SCAN+rVV10": 0.49, "optB88-vdW": 0.4, "RPBE": 0.75, "range": "0.35 eV, 68% of their mean size (0.09 eV without RPBE)"}, "reaction_energy_eV": {"rev-vdW-DF2": -0.55, "r²SCAN+rVV10": -0.63, "optB88-vdW": -0.52, "RPBE": -0.25, "range": "0.38 eV, 78% of their mean size (0.11 eV without RPBE)", "signs": "agree"}, "rates": {"about": "By transition-state theory, at kT/h over the highest in free energy of the top and the two sides, with no tunnelling, diffusion or count of equivalent paths. Where two fragments meet, a constant is per site, and is to be multiplied by both coverages. The adsorbate's atoms vibrate harmonically on a rigid slab, with imaginary modes and those under 50 cm⁻¹ raised to that, which understates the entropy of what is loosely bound.", "°C": [200, 300, 400], "forward": {"rev-vdW-DF2_zero_point_change_to_the_top_eV": -0.04, "rev-vdW-DF2_prefactor_over_the_top_at_300_°C_per_s": "6.8e+12", "log10_rate_constant_per_s": {"rev-vdW-DF2": [8.6, 9.4, 9.9], "r²SCAN+rVV10": [8.0, 8.8, 9.5], "optB88-vdW": [8.9, 9.7, 10.2], "RPBE": [5.3, 6.6, 7.6], "range": [3.6, 3.1, 2.6], "range_without_RPBE": [0.9, 0.9, 0.7]}}, "backward": {"rev-vdW-DF2_zero_point_change_to_the_top_eV": -0.04, "rev-vdW-DF2_prefactor_over_the_top_at_300_°C_per_s": "8.0e+12", "log10_rate_constant_per_s": {"rev-vdW-DF2": [2.9, 4.6, 5.9], "r²SCAN+rVV10": [1.3, 3.3, 4.8], "optB88-vdW": [3.4, 5.1, 6.3], "RPBE": [2.6, 4.4, 5.7], "range": [2.1, 1.8, 1.5], "range_without_RPBE": [2.1, 1.8, 1.5]}}}, "in_rev-vdW-DF2": {"apart": {"SiOC(CF3)(CHC(CF3)(O))*": "O to 1 Ir; C to 1 Ir (×2); Si to 4 Ir", "hfac*": "O to 1 Ir (×2); C to 1 Ir (×2); C to 2 Ir", "Si*": "Si to 4 Ir"}, "along_the_path": {"before": {"eV_against_the_top_on_the_structures_mesh": -0.38, "parting_O6–Si7_Å": 1.72, "bonded": "O to 2 Ir; C to 1 Ir (×3); Si to 4 Ir"}, "top": {"eV_against_the_top_on_the_structures_mesh": 0.0, "parting_O6–Si7_Å": 1.98, "bonded": "O to 2 Ir; C to 1 Ir (×2); Si to 4 Ir"}, "after": {"eV_against_the_top_on_the_structures_mesh": -0.13, "parting_O6–Si7_Å": 2.77, "bonded": "O to 2 Ir; C to 1 Ir (×2); Si to 4 Ir"}}, "at_the_top": {"bonds_to_the_slab_Å": {"O1–Ir(s)": [2.1, 2.24], "C2–Ir(s)": [2.15], "C3–Ir(s)": [2.2], "Si7–Ir(s)": [2.37, 2.37, 2.55, 2.56]}, "own_bonds_Å": {"O1–C2": 1.45, "C2–C3": 1.51, "C3–C5": 1.45, "C5–O6": 1.3, "O6–Si7": 1.98, "C5–C8": 1.55, "C8–F9": 1.35, "C8–F10": 1.36, "C8–F11": 1.35, "C2–C12": 1.55, "C12–F13": 1.35, "C12–F14": 1.36, "C12–F15": 1.35}, "bader_charge_e": 0.02, "bader_charges_e": {"O1": -0.89, "C2": 0.36, "C3": -0.1, "C5": 0.76, "O6": -1.2, "Si7": 1.22, "C8": 1.77, "F9": -0.64, "F10": -0.6, "F11": -0.64, "C12": 1.76, "F13": -0.64, "F14": -0.62, "F15": -0.63}, "work_function_eV": {"clean": 5.81, "with_it": 5.84}, "d_band_centre_of_the_bonded_atoms_when_clean_eV": -2.03, "largest_move_of_a_slab_atom_Å": 0.09, "wavenumbers_cm-1": "28i 47 50 58 63 78 94 115 144 158 185 239 252 265 295 302 341 380 402 415 440 458 502 509 536 557 600 638 688 690 773 789 894 902 978 1060 1076 1082 1119 1130 1170 1185 1336 1356 2990", "structure_Å": "O1 0.00 0.00 1.62; C2 0.34 1.38 1.88; C3 -0.93 2.15 2.16; H4 -1.70 1.52 2.61; C5 -1.05 3.52 2.61; O6 -0.14 4.44 2.70; Si7 -0.18 6.02 1.51; C8 -2.35 3.86 3.38; F9 -3.41 3.09 3.05; F10 -2.09 3.63 4.70; F11 -2.69 5.15 3.25; C12 1.31 1.35 3.09; F13 2.31 0.46 2.94; F14 0.63 1.02 4.21; F15 1.87 2.56 3.30; Ir(s) 1.28 -0.57 0.05; Ir(s) -1.55 -0.53 0.08; Ir(s) 1.20 2.15 0.07; Ir(s) -1.56 2.24 0.05; Ir(s) 1.24 4.88 -0.01; Ir(s) 1.22 7.62 0.08; Ir(s) -1.57 4.91 -0.05; Ir(s) -1.53 7.63 0.07"}}, "notes": ["Whatever has over nine atoms other than H is in a wider cell than the rest. Each energy is taken against its own cell's clean slab."], "run_times": ["a search for a fragment's poses with the learned potential PET-MAD (140 atoms): 1,498 s on 16 vCPUs (Intel Xeon).", "a search for a step's saddles with the learned potential PET-MAD (140 atoms): 2,365 s on 16 vCPUs (AMD EPYC).", "rev-vdW-DF2 search for a saddle and its ends in our DFT code, with the learned potential PET-MAD choosing the steps (140 atoms): 7,369 s on 16 vCPUs (Intel Xeon).", "rev-vdW-DF2 relaxation of a slab in our DFT code (125 atoms): 186 s on 16 vCPUs (Intel Xeon).", "a run of our DFT code that needed more memory, 2 runs (125 to 140 atoms): 365 to 434 s each on 16 vCPUs (Intel Xeon).", "rev-vdW-DF2 single point on a slab in our DFT code, with a search for lower electronic states, 2 runs (125 to 140 atoms): 536 to 1,316 s each on 32 vCPUs (AMD EPYC, Intel Xeon).", "r²SCAN+rVV10 single point on a slab in our DFT code, with a search for lower electronic states, 2 runs (125 to 140 atoms): 524 to 537 s each on 16 vCPUs (AMD EPYC).", "optB88-vdW single point on a slab in our DFT code, with a search for lower electronic states, 2 runs (125 to 140 atoms): 178 to 192 s each on 16 vCPUs (AMD EPYC).", "RPBE single point on a slab in our DFT code, with a search for lower electronic states, 2 runs (125 to 140 atoms): 165 to 337 s each on 16 vCPUs (AMD EPYC, Intel Xeon).", "rev-vdW-DF2 single point on a slab in our DFT code, with a search for lower electronic states (125 atoms): 92 s on 16 vCPUs (AMD EPYC).", "searches for saddles and their ends with a learned potential, and not DFT (140 atoms): 12 s on one shared H100.", "rev-vdW-DF2 force constants of an adsorbate by finite differences in our DFT code, 3 runs (140 atoms): 1,343 to 4,567 s each on 16 vCPUs (AMD EPYC, Intel Xeon)."]}